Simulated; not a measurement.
{"formula": "Ir", "space_group": "Fm-3m", "property": "thermal expansion", "method": {"name": "the quasi-harmonic approximation to first order (Grüneisen's relation), by finite displacements in r²SCAN", "program": "The DFT code for the forces and stresses, with our own scripts for the phonons and their sums", "known_error": "In our test of r²SCAN on 24 metals, mostly elements, the mean coefficient near 300 K was typically 10% from the measured one, and nine in ten were within 27%."}, "notes": ["The phonons are frozen waves at 6 special wavevectors, in supercells of up to 6 atoms, with the crystal pulled and pushed by up to 0.8%.", "The modes and the stiffness are kept as at 0 K, so above 300 K a real crystal's coefficient usually rises further than these do.", "The full quasi-harmonic approximation, which lets the crystal soften as it swells, is no surer than the first order. Here it takes each frequency as a straight line in the strain, which raised its value by 1 to 8% in our test on seven cubic crystals.", "In our test, a finer set of wavevectors typically moved the Grüneisen parameter of a group of modes by under 0.1, but by up to 0.4, and its mean frequency by up to 6%.", "Left out are defects, melting and other changes of phase, and any anharmonicity beyond the modes' shift with strain.", "The electrons are smeared by 0.25 eV, which weakens any anomaly that comes from the Fermi surface.", "A mean coefficient is over the directions, and at one temperature unless a range is named. The bulk moduli are Reuss's bound. Those at 0 and 300 K are the static lattice's at those temperatures' volumes, so they have only the softening that comes from swelling. The modes are grouped by frequency, and their Grüneisen parameters are weighted by heat capacity. Those, the thermal pressures and any compliances are at the volume of 0 K with zero-point motion, and the mean coefficient is the thermal pressure over three times the modulus there.", "The values leave out spin–orbit coupling."], "caution": "The crystal's structure or ground state is in some doubt; see the notes after the results.", "values": {"mean_linear_expansion_at_300_K_1e-6_per_K": 6.4, "mean_linear_expansion_by_temperature_1e-6_per_K": {"100 K": 4.6, "200 K": 6.1, "300 K": 6.4, "400 K": 6.6, "500 K": 6.7, "700 K": 6.8, "1000 K": 6.9, "1300 K": 7.0}, "mean_linear_expansion_from_300_to_1000_K_1e-6_per_K": 6.7, "fully_quasi_harmonic_expansion_at_300_K_1e-6_per_K": 6.7, "electrons_part_of_expansion_1e-6_per_K": 0.1, "mean_gruneisen_parameter_at_300_K": 2.51, "mean_frequency_by_third_of_the_modes_cm-1": {"lowest": 116, "middle": 143, "highest": 177}, "gruneisen_parameter_by_third_of_the_modes": {"lowest": 2.2, "middle": 2.5, "highest": 2.9}, "part_of_mean_expansion_by_third_of_the_modes_1e-6_per_K": {"lowest": 1.8, "middle": 2.1, "highest": 2.3}, "thermal_pressure_at_300_K_MPa_per_K": 7.2, "zero_point_swelling_percent_of_volume": 0.21, "volume_at_300_K_Å3_per_atom": 14.29, "density_at_300_K_g_per_cm3": 22.33, "static_bulk_modulus_GPa": 377, "bulk_modulus_at_0_K_GPa": 373, "bulk_modulus_at_300_K_GPa": 366, "heat_capacity_at_constant_pressure_at_300_K_J_per_K_mol_atoms": 24.9, "specific_heat_at_300_K_J_per_g_K": 0.13, "electrons_part_of_heat_capacity_J_per_K_mol_atoms": 0.7}, "measured": ["The measured bulk modulus is 355 GPa (quoted by Mehl and Papaconstantopoulos, arXiv:mtrl-th/9602003, 1996).", "The measured heat capacity is 25.1 J/(K·mol of atoms), at 298.15 K, from a thermochemical table (quoted by the CRC Handbook of Chemistry and Physics, 2000).", "Measured: Grüneisen parameter 1.97.", "Measured: bulk modulus 341 GPa (fcc, powder, 300 K, XRD in diamond-anvil cell).", "Measured: bulk modulus 355 GPa (fcc, 300 K).", "Measured: bulk modulus 371 GPa (polycrystal, 298 K).", "Measured: density 22.42 g/cm³ (fcc, 293 K).", "Measured: density 22.5 g/cm³ (given as specific gravity).", "Measured: density 22.4 g/cm³ (fcc, 293 K).", "Measured: heat capacity 25.7 J/(mol K) (fcc, 293 K).", "Measured: heat capacity 25 J/(mol K) (293 K).", "Measured: heat capacity 25 J/(mol K) (fcc).", "Measured: linear thermal expansion coefficient 6.8 10⁻⁶/K (approximate design value).", "Measured: linear thermal expansion coefficient 6.5 10⁻⁶/K (273 to 373 K).", "Measured: linear thermal expansion coefficient 6.4 10⁻⁶/K (298 K).", "Measured: volume 14.15 Å³/atom (diffraction)."], "structure": {"cell": {"a": 3.844}, "sites": [["Ir", "4a", 0, 0, 0]], "relaxed_in": "r²SCAN", "starting_structure": "a measured one from the Crystallography Open Database"}, "ground_state": {"method": "r²SCAN", "program": "dft", "energy_above_hull_meV_per_atom": 0, "magnetic_order": "none"}, "notes_on_the_results": {"notes": ["The wavevectors were chosen by the learned potentials PET-OMAD and PET-MAD, which give 5.6 and 7.5 × 10⁻⁶/K for the mean coefficient, on structures that the potentials relaxed and DFT didn't. In our tests such a set typically missed a denser one's mean coefficient by 1%, and one time in ten by 4%.", "No mode at these wavevectors has a negative Grüneisen parameter.", "In DFT the crystal passes our test of stability at the wavevectors that give these numbers, near the volume that zero-point motion gives it. It is stable throughout the zone in the learned potentials PET-OMAD, PET-MAD and PET-OMat, on structures that the potentials relaxed and DFT didn't.", "A separate calculation of its harmonic spectrum, by frozen waves, found no imaginary mode at its own wavevectors.", "The remaining notes are on the crystal's structure and ground state.", "Learned potentials relaxed some other structures of this formula and put them higher, and DFT didn't calculate them, so one may still be lower."]}, "run_times": {"this_property": ["The learned potential PET-OMAD, relaxation, and quasi-harmonic phonons in supercells (1-atom unit cell): 22 s on 4 vCPUs (AMD EPYC).", "The learned potential PET-MAD, relaxation, and quasi-harmonic phonons in supercells (1-atom unit cell): 31 s on 4 vCPUs (AMD EPYC).", "The learned potential PET-OMat, relaxation, and quasi-harmonic phonons in supercells (1-atom unit cell): 21 s on 4 vCPUs (AMD EPYC).", "r²SCAN single point, 18 runs: from 3 s (1 atom, 25×25×25 k-mesh) to 54 s (6 atoms, 336 k-points) on 4 vCPUs, summing to 8.4 min.", "Together these used 38 vCPU-minutes."]}}